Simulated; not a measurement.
{"formula": "K3AuSn4", "space_group": "Pmmn", "property": "surface energy and band edges", "of": {"face": "(1 0 0)", "termination": "Sn, with K3AuSn2 at 1.57 Å beneath it as cut"}, "method": {"name": "r²SCAN on a slab, with HSE06 for the band edges that are marked so", "program": "dft", "known_error": "In our tests on ten faces, ionisation energies were on average 0.4 eV off in HSE06 and 0.8 in r²SCAN, and up to 1.1 and 1.7 too low (MgO), and seven faces' affinities 0.3 and 0.4 eV off on average, and up to 0.9 and 1.2; the surface energy is untested."}, "notes": ["The band edges are the crystal's own, and leave out the face's states in the gap.", "The cut breaks 19.3 K–Sn (3.69 to 4.11 Å) bonds per nm², besides 2.4 K–Au (3.59 Å) and 2.4 K–K (4.15 Å) contacts, for the two new faces together.", "The slab is bare and stoichiometric. A learned potential (PET-OMat) chose its cut and starting positions, from which r²SCAN relaxed it, with its middle held. A reconstruction may have been missed.", "The values leave out spin–orbit coupling.", "The remaining notes are on the crystal's structure and ground state.", "In an intermetallic compound, boride, carbide or silicide of a transition metal, the gap in r²SCAN can be too wide as well as too narrow."], "values": {"surface_energy_J_per_m2": 0.28, "ionisation_energy_eV": 3.74, "electron_affinity_eV": 3.12, "ionisation_energy_hse06_eV": 3.87, "electron_affinity_hse06_eV": 3.08, "gap_at_face_eV": 0.26, "filled_surface_states_above_valence_top_eV": 0.37, "tensile_surface_stress_averaged_over_directions_N_per_m": 0.0, "outer_atoms_move_out_from_slab_middle_A": {"Sn": -0.09}}, "structure": {"origin_choice": 2, "cell": {"a": 6.995, "b": 12.625, "c": 6.582}, "sites": [["K", "2a", 0.25, 0.25, 0.0616], ["K", "4e", 0.25, 0.005, 0.6698], ["Au", "2b", 0.25, 0.75, 0.8142], ["Sn", "4e", 0.25, 0.6268, 0.1665], ["Sn", "4f", 0.5257, 0.25, 0.5391]], "relaxed_in": "r²SCAN", "starting_structure": "a calculated one from the Materials Project", "slab": {"atoms": 48, "thickness_A": 21.0, "surface_cell": {"a": 6.58, "b": 12.62, "gamma": 90.0}}}, "ground_state": {"method": "r²SCAN", "program": "dft", "energy_above_hull_meV_per_atom": 0, "magnetic_order": "none"}, "run_times": {"this_property": ["The learned potential PET-OMat, first guess at the structure, which DFT may not use (16 atoms): 11 s on 4 vCPUs (AMD EPYC).", "The learned potential PET-OMat, screening and relaxations of candidate slabs, 3 runs (at most 128 atoms): from 29 s (1 face) to 6.6 min (13 faces) on 16 vCPUs, summing to 8.0 min.", "r²SCAN single point, 13 runs: from 10 s (16 atoms, 25 k-points, cell with vacuum) to 2.3 min (48 atoms, 36 k-points, cell with vacuum) on 16 vCPUs, summing to 7.8 min.", "r²SCAN single point, 5 runs (16 atoms): from 18 s (9 k-points, cell with vacuum) to 39 s (60 k-points) on 4 vCPUs, summing to 2.1 min.", "r²SCAN relaxation in a fixed cell, 8 runs (cell with vacuum): from 25 s (16 atoms, 16 k-points, 7 steps) to 2.1 min (48 atoms, 8 k-points, 6 steps) on 16 vCPUs (AMD EPYC), summing to 6.9 min.", "r²SCAN single point with band energies, 4 runs (cell with vacuum): from 32 s (32 atoms, 25 k-points, bands at 16 k-points) to 93 s (48 atoms, 10 k-points, bands at 17 k-points) on 16 vCPUs (AMD EPYC), summing to 3.9 min.", "r²SCAN single point with band energies, 2 runs (16 atoms, bands at 1 k-point): 25 s (32 k-points) and 29 s (54 k-points) on 4 vCPUs (AMD EPYC).", "HSE06 single point (16 atoms, 32 k-points): 39 s on 32 vCPUs (AMD EPYC).", "HSE06 single point, 4 runs (cell with vacuum): from 28 s (16 atoms, 9 k-points) to 2.2 min (32 atoms, 6 k-points) on 16 vCPUs (AMD EPYC), summing to 4.8 min.", "Together these used 8.9 vCPU-hours.", "These runs were for 5 cuts of its faces together."]}}